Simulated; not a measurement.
{"formula": "UH2Br2", "space_group": "C2/m", "property": "magnetic ground state among collinear orders", "method": {"name": "r²SCAN+rVV10", "program": "dft", "known_error": "On compounds of Ce, Yb and the actinides in our tests, it told rightly whether a magnet has a net moment or is an antiferromagnet in 29 of 41, and gave moments to 30 of 43 that have no magnetic order."}, "notes": ["The moments are spins alone, and a site's is that within a sphere whose radius is about 0.4 of its atom's shortest bond.", "The values with spin–orbit coupling rest on a further run, with no atom moved and the spins started along c. All the others leave it out. A small change in an actinide's spin doesn't show that the coupling matters little.", "A partly filled 5f shell has several states in r²SCAN, and a calculation can end in one that is up to 0.1 eV per atom above the lowest, with another gap and another ranking of the magnetic orders. An order of the 5f electrons can distort a crystal far more here than it really does: in our tests it strained a cubic one by 3.5%.", "The moments on uranium are the spins alone, without the orbital moment, which opposes the spin and is usually as large or larger. The real moments on uranium, and their order, may be quite different, or they may vanish.", "r²SCAN puts the filled 5f levels of uranium too high and the empty ones too low, so the real gap may be much wider than r²SCAN's, as it was by 1.5 to 2 eV in our tests of three dioxides.", "With spin–orbit coupling a gap in r²SCAN+rVV10 is usually too narrow, so it needn't be nearer the real one than the gap without."], "caution": "Some of these results are doubtful; see the notes after them.", "structure": {"cell": {"a": 6.469, "b": 3.699, "c": 7.838, "beta": 106.85}, "sites": [["U", "2a", 0, 0, 0], ["H", "4i", 0.3524, 0, 0.0577], ["Br", "4i", 0.2391, 0, 0.7121]], "relaxed_in": "r²SCAN+rVV10", "starting_structure": "a calculated one from the Alexandria database"}, "values": {"magnetic_order": "ferromagnetic", "kind_of_order_is_decided_in_this_method": false, "net_moment_μB_per_formula_unit": 2.0, "magnetisation_T": 0.26, "site_moments_μB": {"U": 1.62, "Br": -0.03}, "with_spin_orbit": {"sizes_of_spin_moments_μB": {"U": 1.52}, "net_spin_moment_μB_per_formula_unit": 1.91}, "without_it_on_the_same_k_points": {"sizes_of_spin_moments_μB": {"U": 1.62}, "net_spin_moment_μB_per_formula_unit": 2.0}, "list_of_orders_from_another_structure_or_filling": [{"order": "spins opposed in none of the U–U pairs at 3.70 Å, all at 3.73 Å and all at 7.79 Å", "energy_meV_per_magnetic_atom": -22}, {"order": "spins opposed in all of the U–U pairs at 3.70 Å, half at 3.73 Å and half at 7.79 Å", "energy_meV_per_magnetic_atom": -9.4}, {"order": "spins opposed in none of the U–U pairs at 3.70 Å, none at 3.73 Å and all at 7.79 Å", "energy_meV_per_magnetic_atom": -0.1}, {"order": "parallel spins", "energy_meV_per_magnetic_atom": 0}]}, "ground_state": {"method": "r²SCAN+rVV10", "program": "dft", "energy_above_hull_meV_per_atom": 43}, "notes_on_the_results": {"notes": ["Opposed spins lay about as low or lower in the rougher runs, and that order may not have been relaxed in the structure by which parallel spins then gained, so the kind of order isn't decided.", "By their coarse meshes of k-points, the list's energies can be several meV off.", "The runs in the list of orders had another structure, spin state or filling of the orbitals than the ground state, so their energies don't measure the coupling of its spins.", "The crystal's relaxation began in space group R-3m with 5 atoms in the primitive cell, and didn't keep that symmetry.", "This is the lowest state found from 16 collinear starts. The list's distances and energies, per U, are from rougher runs with fewer k-points, on one structure close to the final one. With the two compared states relaxed and with the full k-points, the lowest of them no longer lies lower. One opposed order ends in a cell of another shape, which differs from this one by a strain of up to 23%, and lies 7.5 meV per U above this state. That isn't a coupling of the spins. The list leaves out further states, from +12.0 up.", "The starting structure's symmetry leaves electrons in a partly filled degenerate level, so strains that split it were tried too, and led to this state.", "Parallel spins gain 217 meV per U on leaving the crystal's symmetry, under which the electrons share a degenerate level's orbitals equally. That comes from filling some of those orbitals rather than others, together with the distortion, and mostly from the filling if the atoms hardly move.", "Spin–orbit coupling, which the search of orders leaves out, splits an f shell's levels by itself, so the real crystal may gain nothing by distorting."]}}